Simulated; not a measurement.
{"formula": "Ca4Cu3Zn2P5", "space_group": "P6_3/mmc", "property": "Seebeck coefficient against doping and temperature", "of": {"carriers": "electrons"}, "method": {"name": "Boltzmann equation at a constant relaxation time, on r²SCAN's bands with spin–orbit coupling", "program": "The DFT code and BoltzTraP2 26.3.1", "known_error": "In our tests on six undoped semimetals at 300 K, it had the wrong sign in four, and missed the measured coefficients by 9 to 177 μV/K. In later tests with the DFT code on ScAs and WSi₂, whose bands overlap by over 1 eV, it had the right signs, and missed their small coefficients by up to 7 μV/K. In our tests on 18 doped crystals with gaps under 1 eV in r²SCAN, it missed 76 measured coefficients by 24 μV/K in the median, and nine in ten by under 100. Our checks add no k-points between the lines that a note describes, so a value can occasionally be off by several times what they show, above all where many bands cross near an edge, as in a supercell."}, "notes": ["The undoped values hang on the gap, and the coefficient above all on the assumption that electrons and holes have the same relaxation time.", "Each mass is that of one parabolic band with as many electrons and the same conductivity or Seebeck coefficient. Those are of the electrons alone, and count the undoped crystal's own among them.", "The values without an axis are for grains of all orientations side by side.", "While one sign of carrier conducts, the coefficient depends on how the relaxation time changes with energy, and not on its length. The second set of values has scattering in proportion to the density of states, which in doped crystals missed measurements by more, nearly always falling short, and sometimes had the wrong sign.", "Doping only moves the Fermi level in the static crystal's bands, which is crude at 10²¹ per cm³. Phonon drag and polarons are left out, and whether the crystal can be so doped or so heated isn't calculated."], "caution": "Some of these results are doubtful; see the notes after them.", "values": {"net_doping_per_cm3": [1e+18, 1e+19, 1e+20, 1e+21], "seebeck_coefficient_microvolt_per_K": {"300 K": [87, -140, -181, -63], "600 K": [67, 40, -166, -119], "900 K": [50, 40, -67, -158]}, "seebeck_coefficient_with_scattering_by_density_of_states_microvolt_per_K": {"300 K": [216, 163, -126, -20], "600 K": [165, 169, 104, -48], "900 K": [129, 132, 143, -33]}, "seebeck_coefficient_by_axis_microvolt_per_K": {"a": {"300 K": [109, -118, -182, -60], "600 K": [84, 60, -150, -119], "900 K": [66, 58, -45, -160]}, "c": {"300 K": [null, null, null, null], "600 K": [null, null, null, null], "900 K": [null, null, null, null]}}, "conductivity_over_relaxation_time_1e18_per_ohm_m_s": {"300 K": [0.52, 0.53, 3.1, 28], "600 K": [3.1, 3.0, 3.7, 26], "900 K": [6.9, 6.7, 6.4, 25]}, "conductivity_over_relaxation_time_by_axis_1e18_per_ohm_m_s": {"a": {"300 K": [0.74, 0.71, 4.0, 34], "600 K": [4.5, 4.2, 4.9, 33], "900 K": [9.9, 9.6, 8.8, 32]}, "c": {"300 K": [null, null, null, null], "600 K": [null, null, null, null], "900 K": [null, null, null, null]}}, "undoped_seebeck_coefficient_microvolt_per_K": {"300 K": 112, "600 K": 70, "900 K": 51}, "undoped_seebeck_coefficient_with_scattering_by_density_of_states_microvolt_per_K": {"300 K": 214, "600 K": 165, "900 K": 129}, "undoped_seebeck_coefficient_by_axis_microvolt_per_K": {"a": {"300 K": 131, "600 K": 86, "900 K": 67}, "c": {"300 K": null, "600 K": null, "900 K": null}}, "undoped_conductivity_over_relaxation_time_1e18_per_ohm_m_s": {"300 K": 0.55, "600 K": 3.2, "900 K": 6.9}, "undoped_conductivity_over_relaxation_time_by_axis_1e18_per_ohm_m_s": {"a": {"300 K": 0.79, "600 K": 4.6, "900 K": 9.9}, "c": {"300 K": null, "600 K": null, "900 K": null}}, "undoped_carriers_of_each_sign_per_cm3": {"300 K": 4.2e+18, "600 K": 2.6e+19, "900 K": 6.1e+19}, "fermi_level_above_the_conduction_band_bottom_eV": {"300 K": [-0.07, -0.05, 0.02, 0.18], "600 K": [-0.1, -0.09, -0.02, 0.16], "900 K": [-0.14, -0.13, -0.08, 0.13]}, "conductivity_mass_in_electron_masses": {"300 K": [0.89, 0.89, 0.91, 1.0], "600 K": [0.97, 0.97, 0.98, 1.1], "900 K": [1.1, 1.1, 1.1, 1.1]}, "seebeck_mass_in_electron_masses": {"300 K": [1.8, 1.8, 1.8, 2.1], "600 K": [1.9, 1.9, 1.9, 2.2], "900 K": [2.1, 2.1, 2.1, 2.3]}, "highest_power_factor_over_relaxation_time_1e10_W_per_m_K2_s": {"300 K": 11, "600 K": 37, "900 K": 62}, "doping_at_that_power_factor_per_cm3": {"300 K": 1e+21, "600 K": 1e+21, "900 K": 1e+21}, "seebeck_coefficient_at_that_power_factor_microvolt_per_K": {"300 K": -63, "600 K": -119, "900 K": -158}, "with_a_coefficient_of_at_least_100_microvolt_per_K": {"highest_power_factor_over_relaxation_time_1e10_W_per_m_K2_s": {"300 K": 11}, "doping_at_that_power_factor_per_cm3": {"300 K": 2e+20}, "seebeck_coefficient_at_that_power_factor_microvolt_per_K": {"300 K": -139}}, "gap_of_these_bands_eV": 0.09}, "structure": {"cell": {"a": 4.013, "c": 37.248}, "sites": [["Ca", "4e", 0, 0, 0.0914], ["Ca", "4e", 0, 0, 0.1971], ["Cu", "2c", "1/3", "2/3", 0.25], ["Cu", "4f", "1/3", "2/3", 0.6438], ["Zn", "4f", "1/3", "2/3", 0.0244], ["P", "2d", "1/3", "2/3", 0.75], ["P", "4f", "1/3", "2/3", 0.1442], ["P", "4f", "1/3", "2/3", 0.5432]], "relaxed_in": "r²SCAN", "starting_structure": "a measured one from the Crystallography Open Database"}, "ground_state": {"method": "r²SCAN", "program": "dft", "energy_above_hull_meV_per_atom": 0, "magnetic_order": "none"}, "notes_on_the_results": {"notes": ["The undoped crystal's own electrons and holes change the coefficient by 10 μV/K or more up to 10¹⁹ per cm³ at 300 K, up to 10²⁰ at 600 K and up to 10²⁰ at 900 K, and the second set's often at heavier doping and lower temperature too. Those values, of which some even have their sign reversed, hang on the gap, and on giving electrons and holes the same relaxation time. r²SCAN usually makes a gap too narrow. HSE06 gives these bands a gap of 0.59 eV.", "The bands have a gap of 0.09 eV, against a gap of 0.10 eV without spin–orbit coupling. A narrow gap or an overlap can change much with the method, and these results with it.", "The sums count the calculated bands' states within 1.2 eV of the band edges, with BoltzTraP2's limit on the Fermi function's argument (fd._FD_XMAX) set to 60. For the second set, our script finds the mean squared velocity at each energy in bins of 0.005 meV, on up to eight randomly shifted k-meshes.", "BoltzTraP2 interpolated the bands from 246 k-points that symmetry leaves distinct, and misses further points near the edges by about 2 meV. The crystal's lattice planes lie up to 37.2 Å apart, so each k-point near a band edge was put on a line of 16 across the zone, at right angles to those planes. As a check, the sums were repeated with lines of half as many, and with a Fourier series that is smoother from one line to the next, and on a coarser mesh of the interpolated bands, each time with other random shifts. That changes the given tables of Seebeck coefficients and conductivities by 3% or less, with a coefficient's size taken as at least 86 μV/K and at most 500. Any that it changes by over 5%, or doesn't give, is null, as is an axis's coefficient wherever its conductivity is. So is any mass or power factor that rests on one, or itself changes by over 10%, or whose best doping isn't settled.", "The highest power factor is sought among the dopings of 10¹⁷ to 10²¹ per cm³ that give the coefficient the carriers' own sign, and leave the Fermi level within 0.5 eV of the gap. At 300, 600 and 900 K it is still rising at one of those limits. At 300 K its coefficient is under 100 μV/K in size, so the carriers' own conduction of heat would leave a poor thermoelectric.", "The remaining notes are on the crystal's structure and ground state.", "In r²SCAN, a gap as narrow as this crystal's is often half the real one, or less."]}, "run_times": {"this_property": ["r²SCAN+SOC single point with band energies, 4 runs (28 atoms, 49 k-points): from 17 s (bands at 12 k-points) to 1.9 min (bands at 53 k-points) on 16 vCPUs, summing to 3.2 min.", "r²SCAN+SOC single point with band energies, 2 runs (28 atoms, 49 k-points): 5.7 min (bands at 94 k-points) and 17 min (bands at 95 k-points) on 16 vCPUs (Intel Xeon).", "BoltzTraP2, band interpolation and Boltzmann transport, 4 runs (28 atoms, 20 bands): from 20 s (138 irreducible k-points) to 87 s (246 irreducible k-points) on 4 vCPUs (Intel Xeon), summing to 4.4 min.", "Together these used 7.3 vCPU-hours."]}}